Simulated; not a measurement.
{"formula": "Sc6GeSi2S3", "space_group": "C2/m", "property": "band gap", "method": {"name": "HSE06, without phonons or spin–orbit coupling", "program": "dft", "known_error": "In our tests HSE06 closed several narrow gaps, of up to 0.3 eV, and an optical one of 0.75 eV. A zero can also be false where the real crystal has a lower symmetry."}, "notes": ["The calculation keeps the crystal's symmetry, so it could miss a gap that needs orbitals or charges to order, or atoms to pair."], "structure": {"cell": {"a": 16.641, "b": 3.761, "c": 7.651, "beta": 104.71}, "sites": [["Sc", "4i", 0.1671, 0, 0.5829], ["Sc", "4i", 0.1671, 0, 0.0847], ["Sc", "4i", 0.5005, 0, 0.251], ["Ge", "2a", 0, 0, 0], ["Si", "4i", 0.3333, 0, 0.6664], ["S", "2c", 0, 0, 0.5], ["S", "4i", 0.3334, 0, 0.1666]], "relaxed_in": "r²SCAN", "starting_structure": "a calculated one from the Alexandria database"}, "values": {"band_gap_eV": 0.0}, "ground_state": {"method": "r²SCAN", "program": "dft", "energy_above_hull_meV_per_atom": 74, "band_gap_eV": 0.0, "magnetic_order": "none"}, "run_times": {"this_property": ["HSE06 single point with band energies (12 atoms, 80 k-points, bands at 8 k-points): 32 s on 16 vCPUs (AMD EPYC)."]}}